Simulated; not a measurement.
{"formula": "Rh6Zn5B", "space_group": "Immm", "property": "Bader charges", "method": {"name": "r²SCAN, with Bader's analysis of the density", "program": "our DFT code", "known_error": "In our tests on over 100 crystals, our DFT code's and VASP's mean charges of an element differed by 0.01 e in the median, and by about 0.3 e at most, in perchlorates, where our DFT code's match a calculation with all the electrons."}, "notes": ["Sites are numbered by element in the order of the structure's list, and are given only where an element's atoms differ by 0.05 e or more.", "A Bader charge is not an oxidation state: in a salt it's usually smaller, and in an alloy it also counts how the atoms share the space.", "Our own script averages the atoms' charges, and gives any maximum of the density on a bond between two like atoms of a non-metal or metalloid to those atoms.", "Electrons between the atoms, as in an electride, count as an atom's unless the density has a maximum there."], "values": {"mean_charges_e": {"Rh": -0.39, "Zn": 0.46, "B": 0.03}, "charges_of_unlike_sites_e": {"Rh1": -0.29, "Rh2": -0.44}, "mean_basin_volumes_Å3": {"Rh": 15.5, "Zn": 10.4, "B": 8.2}}, "structure": {"cell": {"a": 4.154, "b": 5.971, "c": 12.309}, "sites": [["Rh", "4g", 0, 0.2779, 0], ["Rh", "8l", 0, 0.2317, 0.3461], ["Zn", "2b", 0, 0.5, 0.5], ["Zn", "4i", 0, 0, 0.1639], ["Zn", "4j", 0.5, 0, 0.3171], ["B", "2c", 0.5, 0.5, 0]], "relaxed_in": "r²SCAN", "starting_structure": "a calculated one from the Alexandria database"}, "ground_state": {"method": "r²SCAN", "program": "our DFT code", "energy_above_hull_meV_per_atom": 83, "magnetic_order": "none"}, "run_times": {"this_property": ["Our DFT code, r²SCAN single point with Bader charges (12 atoms, 560 k-points): 65 s on 4 vCPUs (Intel Xeon)."]}}